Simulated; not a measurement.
{"material": "amorphous SiO₂/largely crystalline HfO₂ with an oxide layer of 75% Pr and 25% P", "family": "dipole layers between amorphous silica and largely crystalline hafnia", "design": {"dopant": "Pr", "codopant": "P", "share": 25}, "added_cations_1e14_per_cm2": {"P": 1.81, "Pr": 5.44}, "method": "Learned potentials made this structure. NEP89 quenched the two films, and PET-MAD relaxed them, and then, with every mass set to 25 u, melted the middle of the stack at 5000 K, held it at 3200 K for 4.5 ps, cooled it to 1400 K in 9 ps and then to 100 K, and relaxed it. r²SCAN in our DFT code at 500 eV (PAW, Γ point, dipole correction) then relaxed it for up to 12 steps, towards 0.12 eV/Å. Atoms tagged 0 stayed where the potentials put them, and those tagged 2 moved as one body. The undoped stacks' and crystalline oxides' values were calculated beforehand in our DFT code, with the same PAW files. A threshold shift is the vacuum step of a blank, which is the same stack with a layer of HfO₂, less this stack's. The learned potential is poor for open 4f shells, so it melted La in place of Pr, and only the DFT relaxation tells the two apart. There Pr is trivalent, with its 4f electrons held in the core, so their levels are left out of the gap. In trials with P alone, no chain of bonds joined the silica to the hafnia in 3 of 16 cells. The shift of such a cell is that of two separate faces with the oxide between them, and not of a bonded gate stack.", "check_against_measurements": "This method missed its check: for six elements, differences between mean shifts were 0.32 V off, where 0.25 was allowed and predicting no change gives 0.44. That supports a large change's direction, and not its size. The other quantities are unchecked. No measured shift was compared for P. No measured shift was compared for Pr.", "limits": "There is no silicon channel, gate metal or fixed charge, and the layer was put at the interface by hand. The potentials have no explicit long-range electrostatics. PET-MAD's energies favour large dipoles more than r²SCAN's do, so it probably exaggerates differences between layers. The slab's free faces can set its gap. The melt's height is fixed by an assumed volume for each oxide, which the added thickness mostly repeats.", "note": "This is one small glass. Its step scatters from glass to glass by 0.6 to 1.2 V, depending on the layer, so only the mean of many is a prediction. A state's shares are as our DFT code divides it among the atoms, and another division would give other shares.", "caution": "Some of these results are doubtful; see the notes after them.", "zero_of_the_shifts": "The blank only adds HfO₂ to HfO₂, which should shift nothing, yet its vacuum step lies 0.26 ± 0.05 V from that of the stack with no layer, for an unknown cause. So the zero of these shifts is unsure by about that much, and those from the blank were mostly more negative than the measured ones.", "threshold_shift_of_all_cells_V": {"mean": -0.484, "standard_error": 0.085, "cells": 127, "mean_from_the_stack_with_no_layer": -0.223}, "r2SCAN": {"vacuum_step_hafnia_less_silica_eV": -0.154, "slab_gap_eV": 4.081, "highest_filled_state_shares": {"O": 0.95, "Si": 0.0, "Hf": 0.05, "Pr": 0.0, "P": 0.0}, "lowest_empty_state_shares": {"O": 0.64, "Si": 0.15, "Hf": 0.03, "Pr": 0.18, "P": 0.01}, "threshold_shift_V": -1.016, "largest_force_left_eV_per_angstrom": 2.637, "dopants": {"P": {"effective_coordination_number": 3.94, "oxygen_bond_angstrom": 1.553, "share_of_its_oxygens_on_Si": 0.0, "share_of_its_oxygens_on_Hf": 0.38}, "Pr": {"effective_coordination_number": 5.05, "oxygen_bond_angstrom": 2.379, "share_of_its_oxygens_on_Si": 0.41, "share_of_its_oxygens_on_Hf": 0.41}}, "Si_O_Si_bridges": 44, "oxygens_on_one_Si": 8, "O_O_bonds": 0}, "structure_from_the_learned_potentials": {"cell_angstrom": [10.5, 10.5, 29.0], "elements": "O O O O O Si Si O O O O O O O Si O O Si O O O Si Si Si Si O O Si O O O Si O Si O O O O O O O Si O O O Si O Si O O Si Si O O Si O Si O O Si Si O O O Si O Si O O Si O Si Hf Hf Hf Hf Hf O O O O Hf O O Hf O Hf Hf Hf O O O O Hf O Hf O O O O O O O O O O O O O O O Hf Hf O Hf O Hf O O O Hf O Hf O O O O Hf O Hf O Hf Hf Hf O O O O O O O O O Hf O Pr P O O O O O Pr O O P Pr O Pr O Pr O O O O Pr", "tags": "1110111100111110000111101000101100000110110110000100000100101100011000012121212121222121221112221112222122112112122122121111221111112122122122111111111111111111111111", "positions_angstrom": [[2.532, 8.236, 13.353], [2.428, 7.905, 10.544], [2.275, 4.487, 9.738], [6.349, 4.383, 5.508], [6.866, 9.031, 8.947], [2.928, 8.123, 15.054], [3.401, 7.824, 11.932], [5.94, 5.442, 11.425], [3.03, 7.819, 5.861], [0.044, 4.913, 8.239], [0.089, 0.421, 9.539], [8.424, 5.302, 10.922], [7.576, 0.105, 10.918], [3.708, 6.29, 12.308], [2.943, 3.226, 10.517], [4.617, 9.996, 6.029], [5.6, 1.878, 5.515], [1.66, 4.864, 8.295], [2.139, 3.711, 7.263], [6.717, 6.91, 16.476], [7.46, 7.787, 11.239], [6.962, 1.647, 11.178], [2.503, 8.963, 9.231], [7.954, 4.515, 5.773], [7.116, 6.243, 10.682], [3.749, 8.804, 8.21], [10.024, 2.492, 7.194], [2.183, 3.877, 5.642], [6.477, 2.442, 9.834], [4.959, 3.397, 7.588], [0.769, 0.091, 12.092], [9.11, 3.807, 11.129], [3.728, 3.622, 5.212], [8.817, 10.15, 5.909], [9.662, 0.844, 5.177], [1.021, 2.878, 5.047], [1.15, 9.013, 8.208], [3.903, 2.315, 9.604], [6.638, 6.458, 9.138], [2.187, 6.271, 7.7], [1.764, 2.189, 10.996], [4.698, 5.011, 12.387], [5.723, 0.973, 7.988], [9.321, 8.76, 9.843], [2.549, 10.384, 10.02], [6.803, 7.678, 8.06], [1.872, 5.429, 5.234], [10.202, 9.527, 8.691], [5.679, 7.827, 6.891], [5.87, 1.609, 12.322], [5.149, 3.364, 5.96], [10.038, 2.383, 5.567], [9.385, 9.998, 7.41], [8.171, 4.303, 7.388], [5.798, 0.552, 6.405], [3.778, 3.79, 11.784], [9.48, 3.697, 8.136], [8.848, 3.365, 5.027], [8.069, 2.692, 11.802], [4.233, 8.568, 6.696], [7.752, 9.116, 10.295], [9.294, 3.183, 9.638], [7.244, 10.468, 6.026], [8.555, 5.945, 5.256], [9.135, 7.288, 5.976], [5.335, 4.64, 13.823], [5.272, 2.312, 8.755], [8.223, 7.359, 7.334], [0.26, 7.228, 6.153], [1.817, 6.752, 6.189], [8.934, 8.699, 5.174], [1.246, 0.653, 10.656], [0.779, 1.417, 23.537], [4.873, 5.014, 19.856], [3.374, 3.167, 22.452], [10.001, 8.428, 19.852], [8.622, 6.667, 22.429], [3.54, 4.925, 18.124], [2.257, 4.916, 22.157], [6.816, 3.401, 16.323], [7.502, 4.918, 22.144], [2.259, 3.153, 18.784], [4.744, 3.171, 23.926], [7.186, 10.161, 23.962], [6.038, 1.415, 23.548], [0.863, 3.103, 20.246], [3.374, 6.669, 22.449], [7.404, 3.133, 18.42], [8.62, 10.167, 22.428], [1.931, 3.164, 23.973], [8.736, 4.871, 18.282], [3.662, 6.625, 20.383], [9.27, 4.855, 15.105], [6.039, 4.917, 23.546], [9.989, 3.166, 23.904], [0.783, 4.914, 23.539], [0.744, 7.038, 19.187], [3.645, 1.693, 18.264], [6.286, 1.39, 18.241], [4.784, 1.423, 21.967], [4.784, 8.417, 21.965], [7.188, 6.667, 23.96], [1.929, 6.667, 23.966], [3.568, 10.186, 20.208], [7.503, 8.416, 22.141], [10.031, 1.42, 21.947], [6.667, 10.23, 14.481], [8.84, 3.202, 20.217], [10.032, 8.421, 21.949], [1.047, 4.698, 18.309], [7.928, 9.991, 16.437], [6.04, 8.414, 23.544], [7.59, 6.533, 18.486], [7.187, 3.168, 23.962], [0.783, 8.418, 23.537], [6.184, 4.957, 18.249], [3.372, 10.17, 22.448], [4.743, 10.17, 23.92], [8.691, 1.366, 14.766], [1.928, 10.168, 23.97], [6.178, 8.75, 16.098], [8.878, 6.554, 20.278], [4.955, 1.407, 19.812], [6.1, 6.903, 19.755], [9.99, 6.668, 23.903], [4.743, 6.668, 23.925], [6.079, 3.2, 19.98], [4.654, 8.44, 19.775], [1.219, 4.362, 14.921], [2.019, 6.436, 17.732], [1.846, 9.073, 15.73], [10.128, 4.812, 19.789], [8.62, 3.168, 22.429], [10.224, 1.409, 19.732], [2.256, 1.419, 22.154], [10.031, 4.915, 21.951], [0.478, 6.338, 16.341], [2.258, 8.421, 22.156], [4.782, 4.922, 21.966], [8.818, 10.238, 20.312], [9.987, 10.173, 23.902], [7.502, 1.416, 22.151], [3.139, 6.677, 15.777], [7.495, 10.306, 18.691], [2.786, 1.459, 14.026], [7.612, 3.499, 14.301], [8.142, 10.462, 14.957], [5.717, 9.154, 17.895], [8.484, 8.4, 18.457], [8.758, 1.46, 18.35], [4.444, 8.811, 15.069], [9.049, 9.452, 14.258], [0.086, 8.473, 12.916], [1.013, 1.707, 18.115], [0.667, 10.003, 19.438], [0.182, 5.49, 15.08], [0.902, 2.346, 13.7], [3.245, 8.048, 18.259], [2.342, 10.264, 17.836], [10.282, 3.809, 12.181], [4.419, 0.192, 13.294], [6.101, 10.146, 20.128], [0.206, 6.49, 13.886], [4.562, 8.877, 11.816], [3.596, 3.282, 20.332], [5.046, 5.064, 16.221]]}, "structure_after_r2SCAN": {"cell_angstrom": [10.5, 10.5, 29.0], "elements": "O O O O O Si Si O O O O O O O Si O O Si O O O Si Si Si Si O O Si O O O Si O Si O O O O O O O Si O O O Si O Si O O Si Si O O Si O Si O O Si Si O O O Si O Si O O Si O Si Hf Hf Hf Hf Hf O O O O Hf O O Hf O Hf Hf Hf O O O O Hf O Hf O O O O O O O O O O O O O O O Hf Hf O Hf O Hf O O O Hf O Hf O O O O Hf O Hf O Hf Hf Hf O O O O O O O O O Hf O Pr P O O O O O Pr O O P Pr O Pr O Pr O O O O Pr", "tags": "1110111100111110000111101000101100000110110110000100000100101100011000012121212121222121221112221112222122112112122122121111221111112122122122111111111111111111111111", "positions_angstrom": [[1.795, 7.89, 12.963], [2.28, 7.646, 10.276], [2.211, 4.396, 9.72], [6.349, 4.383, 5.508], [6.838, 9.055, 8.916], [2.033, 8.121, 14.642], [2.965, 7.61, 11.799], [5.807, 5.601, 11.433], [3.03, 7.819, 5.861], [0.044, 4.913, 8.239], [0.067, 0.424, 9.519], [8.293, 5.285, 10.897], [7.478, 0.119, 10.954], [3.356, 6.083, 12.14], [2.878, 3.092, 10.395], [4.617, 9.996, 6.029], [5.6, 1.878, 5.515], [1.66, 4.864, 8.295], [2.139, 3.711, 7.263], [5.362, 6.507, 15.982], [7.421, 7.827, 11.221], [6.874, 1.665, 11.262], [2.47, 8.866, 9.213], [7.954, 4.515, 5.773], [7.035, 6.279, 10.684], [3.749, 8.804, 8.21], [10.024, 2.492, 7.194], [2.183, 3.877, 5.642], [6.309, 2.434, 9.927], [4.959, 3.397, 7.588], [0.563, 0.084, 12.147], [9.019, 3.821, 11.064], [3.728, 3.622, 5.212], [8.817, 10.15, 5.909], [9.662, 0.844, 5.177], [1.021, 2.878, 5.047], [1.15, 9.013, 8.208], [3.736, 2.135, 9.412], [6.593, 6.479, 9.128], [2.187, 6.271, 7.7], [1.766, 2.048, 11.009], [4.516, 4.979, 12.205], [5.723, 0.973, 7.988], [9.268, 8.803, 9.826], [2.451, 10.208, 10.166], [6.803, 7.678, 8.06], [1.872, 5.429, 5.234], [10.202, 9.527, 8.691], [5.679, 7.827, 6.891], [5.786, 1.646, 12.419], [5.149, 3.364, 5.96], [10.038, 2.383, 5.567], [9.385, 9.998, 7.41], [8.171, 4.303, 7.388], [5.798, 0.552, 6.405], [3.891, 3.637, 11.502], [9.48, 3.697, 8.136], [8.848, 3.365, 5.027], [8.04, 2.688, 11.836], [4.233, 8.568, 6.696], [7.703, 9.156, 10.274], [9.122, 3.153, 9.582], [7.244, 10.468, 6.026], [8.555, 5.945, 5.256], [9.135, 7.288, 5.976], [4.96, 4.522, 13.666], [5.205, 2.281, 8.749], [8.223, 7.359, 7.334], [0.26, 7.228, 6.153], [1.817, 6.752, 6.189], [8.934, 8.699, 5.174], [1.144, 0.54, 10.715], [-1.092, 1.137, 23.037], [3.138, 4.681, 19.33], [1.503, 2.887, 21.952], [8.232, 8.205, 19.377], [6.751, 6.387, 21.928], [1.895, 4.492, 17.617], [0.387, 4.635, 21.656], [5.397, 3.024, 15.943], [5.632, 4.638, 21.644], [0.44, 2.918, 18.316], [2.874, 2.891, 23.425], [5.316, 9.881, 23.462], [4.168, 1.135, 23.048], [-0.96, 2.782, 19.8], [1.504, 6.388, 21.949], [5.641, 2.822, 17.978], [6.749, 9.886, 21.928], [0.06, 2.884, 23.473], [7.012, 4.582, 17.783], [1.73, 6.288, 19.693], [9.311, 3.923, 14.579], [4.168, 4.636, 23.045], [8.118, 2.886, 23.404], [-1.087, 4.634, 23.039], [-0.834, 7.19, 18.598], [1.823, 1.397, 17.779], [4.483, 1.09, 17.797], [2.913, 1.143, 21.466], [2.914, 8.137, 21.465], [5.317, 6.387, 23.46], [0.059, 6.387, 23.465], [1.759, 9.924, 19.715], [5.633, 8.136, 21.641], [8.16, 1.14, 21.447], [5.747, 9.681, 13.975], [6.99, 2.909, 19.751], [8.161, 8.141, 21.449], [-0.598, 4.668, 18.223], [6.446, 9.67, 16.15], [4.17, 8.134, 23.044], [5.823, 6.232, 18.001], [5.316, 2.888, 23.462], [-1.088, 8.138, 23.036], [4.44, 4.648, 17.716], [1.502, 9.89, 21.948], [2.872, 9.89, 23.42], [7.529, 0.977, 14.673], [0.058, 9.887, 23.469], [4.859, 8.35, 15.636], [7.181, 6.274, 19.779], [3.113, 1.141, 19.327], [4.31, 6.528, 19.343], [8.119, 6.388, 23.403], [2.872, 6.388, 23.425], [4.253, 2.919, 19.516], [3.033, 8.229, 19.288], [1.28, 4.528, 14.489], [0.709, 6.282, 17.771], [0.641, 8.893, 14.984], [8.282, 4.477, 19.378], [6.75, 2.888, 21.929], [8.423, 1.153, 19.254], [0.385, 1.139, 21.654], [8.161, 4.635, 21.451], [-0.216, 6.008, 15.936], [0.388, 8.14, 21.655], [2.911, 4.641, 21.466], [6.999, 9.979, 19.839], [8.116, 9.892, 23.402], [5.632, 1.136, 21.65], [2.54, 6.825, 15.438], [5.732, 10.028, 18.235], [2.66, 1.954, 13.916], [6.902, 3.216, 14.328], [7.02, 10.064, 14.744], [4.277, 8.654, 17.447], [6.758, 8.088, 18.034], [6.973, 1.191, 17.863], [3.263, 9.207, 14.706], [8.139, 9.11, 14.382], [-0.6, 8.463, 13.085], [-0.815, 1.545, 17.576], [-1.131, 9.86, 19.035], [-0.181, 5.208, 14.629], [0.595, 2.444, 13.489], [1.733, 8.049, 17.754], [0.525, 10.03, 17.472], [10.37, 3.805, 11.825], [3.934, 0.324, 12.953], [4.285, 9.859, 19.662], [-0.532, 6.264, 13.542], [4.06, 8.736, 11.874], [1.77, 2.956, 19.856], [3.432, 4.512, 15.555]]}, "notes_on_the_results": {"known_limit": "Where our DFT code holds a lanthanide's 4f shell in the core, it uses pslibrary's PAW files with an added f projector. That projector was set by agreement with VASP, so a repeat in VASP isn't wholly independent. "}, "run_times": ["melt and quench of 2 cells with the learned potential PET-MAD, 64 runs (166 atoms): 2,110 to 5,185 s each on 4 vCPUs (AMD EPYC, Intel Xeon).", "r²SCAN relaxation in our DFT code, 127 runs (166 atoms): 153 to 1,042 s each on 16 vCPUs (AMD EPYC, Intel Xeon).", "HSE06 single point in our DFT code, 4 runs (166 atoms): 473 to 722 s each on 16 vCPUs (AMD EPYC)."]}